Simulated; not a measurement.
{"formula": "Li2YNpF8", "space_group": "I-4", "property": "Mössbauer parameters", "of": {"nucleus": "237Np"}, "method": {"name": "r²SCAN", "program": "dft", "known_error": "In our tests its isomer shifts missed 6 measured ones by 6 mm/s on average, of a range of 92."}, "notes": ["The parameters are for atoms at rest. They are calculated with harder PAW data than usual. Velocities are for the γ ray of 59.54 keV. They are calculated without the U, on the structure and in the magnetic order that r²SCAN+U gave. The coupling is eQVzz, for the ground level's tabulated quadrupole moment Q of +3886 mb (Stone, IAEA, INDC(NDS)-0833, 2021).", "The isomer shift is against NpAl₂, from the density at the nucleus by a straight line that is fitted to the measured shifts of 6 sites. So few sites, of which only one is in a metal, make the known error itself unsure. The one of Np(VI) was missed by 16 mm/s when it was left out of the fit. We haven't compared this nucleus's calculated couplings with measured ones.", "Spin–orbit coupling is left out, which can move the gradients at and beside Np. In our tests it moved some heavy elements' by next to nothing, and Bi's in Bi₂Se₃ by over half.", "The gradients are those of the magnetic state, whose order, uneven filling of the orbitals or slight distortion can give a site a gradient or an asymmetry that the structure's symmetry forbids.", "The line was fitted to shifts from −57 to +35 mm/s, so one outside that range may be further off.", "The remaining notes are on the crystal's structure and ground state.", "The ground state's moments on neptunium are the spins alone, without the orbital moments that spin–orbit coupling brings. The real moments on neptunium, and their order, may be quite different, or they may vanish.", "With spin–orbit coupling a gap in r²SCAN+U is usually too narrow, so it needn't be nearer the real one than the gap without.", "r²SCAN+U can choose the wrong magnetic order, or give one to a crystal that really has none."], "caution": "The crystal's structure or ground state is in some doubt; see the notes after the results.", "values": {"sites": {"Np": {"isomer_shift_mm_per_s": 36, "quadrupole_coupling_mm_per_s": null}}}, "structure": {"cell": {"a": 5.23, "c": 11.136}, "sites": [["Li", "2a", 0, 0, 0], ["Li", "2c", 0, 0.5, 0.25], ["Y", "2b", 0, 0, 0.5], ["Np", "2d", 0, 0.5, 0.75], ["F", "8g", 0.1485, 0.2233, 0.3353], ["F", "8g", 0.1691, 0.7232, 0.9243]], "relaxed_in": "r²SCAN+U (U = 1 eV on Np)", "starting_structure": "a calculated one from the Alexandria database"}, "ground_state": {"method": "r²SCAN+U", "program": "dft", "energy_above_hull_meV_per_atom": 31, "magnetic_order": "ferromagnetic", "kind_of_order_is_decided_in_this_method": false}, "notes_on_the_results": {"notes": ["At Np the calculation gives a quadrupole coupling eQVzz of −39.90 mm/s, from Vzz = −20.4 along c and η = 0.41, with Vzz in 10²¹ V/m².", "No quadrupole coupling is given as a value, since the f shell may be partly filled, and this calculation can't be relied on for which of its orbitals are filled.", "No hyperfine field is given, since at Np it usually comes mostly from the 5f electrons' orbital moment, which needs spin–orbit coupling.", "The remaining notes are on the crystal's structure and ground state.", "The magnetic order is undecided, since the lowest states are too close to rank with confidence.", "An order of the f orbitals strains the crystal by up to 0.8% and shifts atoms by up to 0.04 Å, which is averaged out in the structure that is given.", "The electrons with a U may settle in several states, and this is the lowest that a search found in this cell."]}, "run_times": {"this_property": ["r²SCAN single point (12 atoms, 60 k-points, spin-polarised): 40 s on 4 vCPUs (Intel Xeon).", "r²SCAN single point (12 atoms, 245 k-points, spin-polarised): 37 s on 16 vCPUs (Intel Xeon).", "r²SCAN single point with electric field gradients (12 atoms, 245 k-points, spin-polarised, 800 eV cutoff): 95 s on 16 vCPUs (Intel Xeon).", "Together these used 38 vCPU-minutes."]}}